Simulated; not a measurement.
{"material": "amorphous Si₀.₈Nb₀.₂O₂.₁ on GaN", "family": "amorphous insulators on GaN and silicon carbide", "design": {"channel": "GaN", "host": "Si", "guest": "Nb", "share": 0.2, "nitrogen": 0}, "what": "one periodic stack of amorphous Si₀.₈Nb₀.₂O₂.₁ and GaN(0001), with two interfaces", "formula": "Ga120Nb8H18N120O93Si32", "method": "Quenched from the melt with the learned potential PET-MAD, and partly relaxed in r²SCAN with the channel's inner planes held. The barriers use this stack's line-up, HSE06 edges for the channel, and dielectric-dependent PBE0 edges for the vibrating glass. The channel is two mirrored halves, whose backs are capped with hydrogen and face each other across a gap.", "check_against_measurements": {"summary": "Barriers for holes were compared with 18 photoemission values from three groups, mostly of simple oxides on GaN. A change of insulator within one group's values was 0.63 eV off, against 1.03 eV for predicting no change, but among the metal oxides alone it was hardly better than predicting no change. Barriers for electrons failed the same check (1.6 eV off, no better than no change), and oxynitrides, the interface's own dipole and the other properties are unchecked.", "properties": {"barrier for holes": {"bar": "missed, with an error in a change of 0.63 eV, where 0.5 was allowed and predicting no change gives 1.03", "least_change_taken_as_resolved": "0.65 eV"}}, "failed": {"barrier for electrons": "an error in a change of 1.63 eV, against a bar of 0.50 and 1.60 for predicting no change"}}, "known_limit": "Against 12 measured cases on GaN and SiC, ten of this method's conduction edges were within about 0.8 eV, as often high as low. MgO's was about 3 eV too low, and that of an oxide of Al and Ti 1.5 eV too high. So a change in the barrier for electrons between insulators was no better than predicting none.", "caveats": ["By our own rule, a cell is partly crystallised if its cations' strongest Bragg peak is over half a perfect crystal's. Glassy ones have 0.15 to 0.4 of it, and some lie between.", "The hybrid's gaps of these glasses can miss those of real films by about 2 eV either way. Silica's is 9.9 eV against a measured 8.9 (Afanas'ev and Stesmans, 2000), and MgO's barriers on GaN are 2.3 eV for holes and 0.1 for electrons, against a measured 1.2 and 2.8 (Supardan and colleagues, 2019)."], "against_photoemission": "This very pair wasn't compared. In the check's SiO₂ on GaN, the barrier for holes is within 0.1 eV of the median of 2 series of measurements (whose values span 1.2 eV). This design may miss by another amount.", "quench_ps": 13.8, "partly_crystallised": false, "strongest_bragg_peak_of_the_cations": 0.169, "barriers_ev": {"electrons": 3.776, "holes": 0.596}, "r2scan_gap_at_one_k_point_ev": 0.103, "largest_force_left_ev_angstrom": 0.343, "structure_from_learned_potential": {"lattice_angstrom": [[9.567, 5.524, 0.0], [-9.567, 5.524, 0.0], [0.0, 0.0, 49.648]], "sites_fractional": [["Ga", 0.0043, 0.504, 0.5653], ["Ga", 0.169, 0.8355, 0.5648], ["Ga", 0.0032, 0.006, 0.5654], ["Ga", 0.1776, 0.3383, 0.5663], ["Ga", 0.3374, 0.6738, 0.5654], ["Ga", 0.3368, 0.1726, 0.5625], ["Ga", 0.5073, 0.5136, 0.5627], ["Ga", 0.6753, 0.8407, 0.5621], ["Ga", 0.5034, 0.0044, 0.5642], ["Ga", 0.665, 0.3312, 0.5658], ["Ga", 0.8396, 0.67, 0.5617], ["Ga", 0.8358, 0.168, 0.5649], ["N", 0.1687, 0.6692, 0.5517], ["N", 0.3368, 0.0042, 0.5519], ["N", 0.1698, 0.1699, 0.552], ["N", 0.3364, 0.5081, 0.552], ["N", 0.5069, 0.8399, 0.5524], ["N", 0.5042, 0.342, 0.5522], ["N", 0.6773, 0.6761, 0.5495], ["N", 0.8396, 0.0056, 0.5505], ["N", 0.6693, 0.1687, 0.5519], ["N", 0.8327, 0.4972, 0.5526], ["N", 0.0061, 0.84, 0.5523], ["N", 0.0069, 0.3366, 0.5543], ["Ga", 0.1668, 0.6667, 0.5127], ["Ga", 0.3335, 1.0, 0.5124], ["Ga", 0.1664, 0.1671, 0.5126], ["Ga", 0.333, 0.501, 0.5128], ["Ga", 0.5005, 0.8339, 0.5126], ["Ga", 0.5013, 0.3349, 0.5125], ["Ga", 0.6679, 0.6679, 0.5112], ["Ga", 0.8345, 0.0009, 0.512], ["Ga", 0.6671, 0.1668, 0.5126], ["Ga", 0.833, 0.4987, 0.5128], ["Ga", 0.0015, 0.8352, 0.5126], ["Ga", 0.0013, 0.3338, 0.5136], ["N", 0.0, 0.5, 0.4999], ["N", 0.1667, 0.8333, 0.4999], ["N", 0.0, 0.0, 0.4999], ["N", 0.1667, 0.3333, 0.4999], ["N", 0.3333, 0.6667, 0.4999], ["N", 0.3333, 0.1667, 0.4999], ["N", 0.5, 0.5, 0.4999], ["N", 0.6667, 0.8333, 0.4999], ["N", 0.5, 0.0, 0.4999], ["N", 0.6667, 0.3333, 0.4999], ["N", 0.8333, 0.6667, 0.4999], ["N", 0.8333, 0.1667, 0.4999], ["Ga", 0.0, 0.5, 0.4605], ["Ga", 0.1667, 0.8333, 0.4605], ["Ga", 0.0, 0.0, 0.4605], ["Ga", 0.1667, 0.3333, 0.4605], ["Ga", 0.3333, 0.6667, 0.4605], ["Ga", 0.3333, 0.1667, 0.4605], ["Ga", 0.5, 0.5, 0.4605], ["Ga", 0.6667, 0.8333, 0.4605], ["Ga", 0.5, 0.0, 0.4605], ["Ga", 0.6667, 0.3333, 0.4605], ["Ga", 0.8333, 0.6667, 0.4605], ["Ga", 0.8333, 0.1667, 0.4605], ["N", 0.1667, 0.6667, 0.4476], ["N", 0.3333, 1.0, 0.4476], ["N", 0.1667, 0.1667, 0.4476], ["N", 0.3333, 0.5, 0.4476], ["N", 0.5, 0.8333, 0.4476], ["N", 0.5, 0.3333, 0.4476], ["N", 0.6667, 0.6667, 0.4476], ["N", 0.8333, 1.0, 0.4476], ["N", 0.6667, 0.1667, 0.4476], ["N", 0.8333, 0.5, 0.4476], ["N", 0.0, 0.8333, 0.4476], ["N", 1.0, 0.3333, 0.4476], ["Ga", 0.1667, 0.6667, 0.4082], ["Ga", 0.3333, 1.0, 0.4082], ["Ga", 0.1667, 0.1667, 0.4082], ["Ga", 0.3333, 0.5, 0.4082], ["Ga", 0.5, 0.8333, 0.4082], ["Ga", 0.5, 0.3333, 0.4082], ["Ga", 0.6667, 0.6667, 0.4082], ["Ga", 0.8333, 1.0, 0.4082], ["Ga", 0.6667, 0.1667, 0.4082], ["Ga", 0.8333, 0.5, 0.4082], ["Ga", 0.0, 0.8333, 0.4082], ["Ga", 1.0, 0.3333, 0.4082], ["N", 0.0, 0.5, 0.3953], ["N", 0.1667, 0.8333, 0.3953], ["N", 0.0, 0.0, 0.3953], ["N", 0.1667, 0.3333, 0.3953], ["N", 0.3333, 0.6667, 0.3953], ["N", 0.3333, 0.1667, 0.3953], ["N", 0.5, 0.5, 0.3953], ["N", 0.6667, 0.8333, 0.3953], ["N", 0.5, 0.0, 0.3953], ["N", 0.6667, 0.3333, 0.3953], ["N", 0.8333, 0.6667, 0.3953], ["N", 0.8333, 0.1667, 0.3953], ["Ga", 0.0, 0.5, 0.3559], ["Ga", 0.1667, 0.8333, 0.3559], ["Ga", 0.0, 0.0, 0.3559], ["Ga", 0.1667, 0.3333, 0.3559], ["Ga", 0.3333, 0.6667, 0.3559], ["Ga", 0.3333, 0.1667, 0.3559], ["Ga", 0.5, 0.5, 0.3559], ["Ga", 0.6667, 0.8333, 0.3559], ["Ga", 0.5, 0.0, 0.3559], ["Ga", 0.6667, 0.3333, 0.3559], ["Ga", 0.8333, 0.6667, 0.3559], ["Ga", 0.8333, 0.1667, 0.3559], ["N", 0.1667, 0.6667, 0.343], ["N", 0.3333, 1.0, 0.343], ["N", 0.1667, 0.1667, 0.343], ["N", 0.3333, 0.5, 0.343], ["N", 0.5, 0.8333, 0.343], ["N", 0.5, 0.3333, 0.343], ["N", 0.6667, 0.6667, 0.343], ["N", 0.8333, 1.0, 0.343], ["N", 0.6667, 0.1667, 0.343], ["N", 0.8333, 0.5, 0.343], ["N", 0.0, 0.8333, 0.343], ["N", 1.0, 0.3333, 0.343], ["H", 0.3333, 1.0, 0.3224], ["H", 0.1667, 0.1667, 0.3224], ["H", 0.3333, 0.5, 0.3224], ["H", 0.5, 0.8333, 0.3224], ["H", 0.6667, 0.6667, 0.3224], ["H", 0.6667, 0.1667, 0.3224], ["H", 0.8333, 0.5, 0.3224], ["H", 0.0, 0.8333, 0.3224], ["H", 1.0, 0.3333, 0.3224], ["Ga", 0.0047, 0.5005, 0.0001], ["Ga", 0.1678, 0.831, 0.0014], ["Ga", 0.9914, 0.9872, 0.0004], ["Ga", 0.1666, 0.3341, 0.0019], ["Ga", 0.336, 0.6665, 0.9997], ["Ga", 0.3414, 0.1632, 0.9943], ["Ga", 0.5008, 0.4976, 0.0067], ["Ga", 0.6646, 0.834, 0.0021], ["Ga", 0.5045, 0.0012, 0.0013], ["Ga", 0.675, 0.3349, 0.9969], ["Ga", 0.8442, 0.6836, 0.0007], ["Ga", 0.8334, 0.1674, 0.002], ["N", 0.1698, 0.6646, 0.0129], ["N", 0.3351, 0.0006, 0.0118], ["N", 0.1677, 0.161, 0.0087], ["N", 0.3376, 0.5018, 0.0144], ["N", 0.5002, 0.8318, 0.0145], ["N", 0.5037, 0.3305, 0.0105], ["N", 0.668, 0.6664, 0.0128], ["N", 0.833, 0.9994, 0.0133], ["N", 0.6674, 0.1705, 0.0137], ["N", 0.8371, 0.5087, 0.0108], ["N", 0.0068, 0.8371, 0.0159], ["N", 0.0012, 0.3337, 0.0147], ["Ga", 0.1669, 0.666, 0.0523], ["Ga", 0.3335, 0.0004, 0.0517], ["Ga", 0.1675, 0.1652, 0.0511], ["Ga", 0.3329, 0.5012, 0.0535], ["Ga", 0.4995, 0.833, 0.053], ["Ga", 0.5006, 0.3301, 0.0519], ["Ga", 0.6682, 0.6678, 0.0533], ["Ga", 0.8338, 0.0006, 0.0528], ["Ga", 0.6667, 0.1674, 0.0525], ["Ga", 0.8338, 0.5009, 0.0513], ["Ga", 0.0009, 0.8338, 0.0539], ["Ga", 0.9999, 0.3338, 0.0531], ["N", 0.0, 0.5, 0.0652], ["N", 0.1667, 0.8333, 0.0652], ["N", 0.0, 0.0, 0.0652], ["N", 0.1667, 0.3333, 0.0652], ["N", 0.3333, 0.6667, 0.0652], ["N", 0.3333, 0.1667, 0.0652], ["N", 0.5, 0.5, 0.0652], ["N", 0.6667, 0.8333, 0.0652], ["N", 0.5, 0.0, 0.0652], ["N", 0.6667, 0.3333, 0.0652], ["N", 0.8333, 0.6667, 0.0652], ["N", 0.8333, 0.1667, 0.0652], ["Ga", 0.0, 0.5, 0.1046], ["Ga", 0.1667, 0.8333, 0.1046], ["Ga", 0.0, 0.0, 0.1046], ["Ga", 0.1667, 0.3333, 0.1046], ["Ga", 0.3333, 0.6667, 0.1046], ["Ga", 0.3333, 0.1667, 0.1046], ["Ga", 0.5, 0.5, 0.1046], ["Ga", 0.6667, 0.8333, 0.1046], ["Ga", 0.5, 0.0, 0.1046], ["Ga", 0.6667, 0.3333, 0.1046], ["Ga", 0.8333, 0.6667, 0.1046], ["Ga", 0.8333, 0.1667, 0.1046], ["N", 0.1667, 0.6667, 0.1175], ["N", 0.3333, 1.0, 0.1175], ["N", 0.1667, 0.1667, 0.1175], ["N", 0.3333, 0.5, 0.1175], ["N", 0.5, 0.8333, 0.1175], ["N", 0.5, 0.3333, 0.1175], ["N", 0.6667, 0.6667, 0.1175], ["N", 0.8333, 1.0, 0.1175], ["N", 0.6667, 0.1667, 0.1175], ["N", 0.8333, 0.5, 0.1175], ["N", 0.0, 0.8333, 0.1175], ["N", 1.0, 0.3333, 0.1175], ["Ga", 0.1667, 0.6667, 0.1569], ["Ga", 0.3333, 1.0, 0.1569], ["Ga", 0.1667, 0.1667, 0.1569], ["Ga", 0.3333, 0.5, 0.1569], ["Ga", 0.5, 0.8333, 0.1569], ["Ga", 0.5, 0.3333, 0.1569], ["Ga", 0.6667, 0.6667, 0.1569], ["Ga", 0.8333, 1.0, 0.1569], ["Ga", 0.6667, 0.1667, 0.1569], ["Ga", 0.8333, 0.5, 0.1569], ["Ga", 0.0, 0.8333, 0.1569], ["Ga", 1.0, 0.3333, 0.1569], ["N", 0.0, 0.5, 0.1698], ["N", 0.1667, 0.8333, 0.1698], ["N", 0.0, 0.0, 0.1698], ["N", 0.1667, 0.3333, 0.1698], ["N", 0.3333, 0.6667, 0.1698], ["N", 0.3333, 0.1667, 0.1698], ["N", 0.5, 0.5, 0.1698], ["N", 0.6667, 0.8333, 0.1698], ["N", 0.5, 0.0, 0.1698], ["N", 0.6667, 0.3333, 0.1698], ["N", 0.8333, 0.6667, 0.1698], ["N", 0.8333, 0.1667, 0.1698], ["Ga", 0.0, 0.5, 0.2092], ["Ga", 0.1667, 0.8333, 0.2092], ["Ga", 0.0, 0.0, 0.2092], ["Ga", 0.1667, 0.3333, 0.2092], ["Ga", 0.3333, 0.6667, 0.2092], ["Ga", 0.3333, 0.1667, 0.2092], ["Ga", 0.5, 0.5, 0.2092], ["Ga", 0.6667, 0.8333, 0.2092], ["Ga", 0.5, 0.0, 0.2092], ["Ga", 0.6667, 0.3333, 0.2092], ["Ga", 0.8333, 0.6667, 0.2092], ["Ga", 0.8333, 0.1667, 0.2092], ["N", 0.1667, 0.6667, 0.2221], ["N", 0.3333, 1.0, 0.2221], ["N", 0.1667, 0.1667, 0.2221], ["N", 0.3333, 0.5, 0.2221], ["N", 0.5, 0.8333, 0.2221], ["N", 0.5, 0.3333, 0.2221], ["N", 0.6667, 0.6667, 0.2221], ["N", 0.8333, 1.0, 0.2221], ["N", 0.6667, 0.1667, 0.2221], ["N", 0.8333, 0.5, 0.2221], ["N", 0.0, 0.8333, 0.2221], ["N", 1.0, 0.3333, 0.2221], ["H", 0.3333, 1.0, 0.2427], ["H", 0.1667, 0.1667, 0.2427], ["H", 0.3333, 0.5, 0.2427], ["H", 0.5, 0.8333, 0.2427], ["H", 0.6667, 0.6667, 0.2427], ["H", 0.6667, 0.1667, 0.2427], ["H", 0.8333, 0.5, 0.2427], ["H", 0.0, 0.8333, 0.2427], ["H", 1.0, 0.3333, 0.2427], ["O", 0.8154, 0.9087, 0.8678], ["O", 0.3599, 0.7017, 0.9632], ["O", 0.2451, 0.7992, 0.699], ["O", 0.5327, 0.1178, 0.9158], ["O", 0.4416, 0.1421, 0.6468], ["O", 0.2325, 0.1935, 0.6456], ["O", 0.5439, 0.504, 0.8019], ["Si", 0.8497, 0.0185, 0.6141], ["Si", 0.821, 0.7823, 0.8522], ["O", 0.0874, 0.4134, 0.865], ["Si", 0.122, 0.8804, 0.9401], ["O", 0.808, 0.8967, 0.9221], ["Nb", 0.8306, 0.6281, 0.908], ["O", 0.6234, 0.989, 0.77], ["O", 0.3865, 0.4934, 0.7616], ["O", 0.8055, 0.122, 0.6004], ["Nb", 0.4505, 0.8426, 0.7841], ["O", 0.0266, 0.9371, 0.7795], ["O", 0.3801, 0.2183, 0.7935], ["Si", 0.7093, 0.1535, 0.7654], ["Si", 0.6393, 0.6695, 0.7993], ["Nb", 0.9442, 0.7824, 0.762], ["Si", 0.3737, 0.6154, 0.6848], ["Si", 0.55, 0.3685, 0.7017], ["O", 0.7245, 0.853, 0.6018], ["O", 0.6045, 0.7102, 0.7317], ["O", 0.8456, 0.1808, 0.9658], ["O", 0.4698, 0.4019, 0.6326], ["O", 0.8651, 0.8326, 0.973], ["O", 0.8659, 0.7756, 0.7255], ["O", 0.7622, 0.6988, 0.7779], ["O", 0.1775, 0.8333, 0.6019], ["O", 0.3137, 0.8309, 0.6465], ["O", 0.4521, 0.0017, 0.6042], ["Si", 0.8496, 0.3172, 0.9522], ["Si", 0.8455, 0.9957, 0.8953], ["Nb", 0.1645, 0.5791, 0.8773], ["Si", 0.0206, 0.3058, 0.7734], ["Si", 0.6414, 0.1452, 0.7063], ["O", 0.0167, 0.0864, 0.8964], ["O", 0.6356, 0.2866, 0.7003], ["O", 0.1024, 0.0212, 0.9413], ["O", 0.7362, 0.1779, 0.7326], ["O", 0.4866, 0.9653, 0.8732], ["O", 0.9792, 0.8213, 0.8438], ["Si", 0.3967, 0.8464, 0.7141], ["Si", 0.6931, 0.6938, 0.61], ["O", 0.2109, 0.5723, 0.915], ["Si", 0.2059, 0.7259, 0.67], ["O", 0.1813, 0.2937, 0.9228], ["O", 0.0479, 0.6611, 0.8721], ["O", 0.0138, 0.66, 0.7702], ["O", 0.718, 0.3322, 0.9611], ["Si", 0.4936, 0.8396, 0.9518], ["Si", 0.5523, 0.5309, 0.6541], ["Nb", 0.2311, 0.0411, 0.7215], ["O", 0.2388, 0.3472, 0.6013], ["O", 0.7881, 0.4556, 0.6409], ["O", 0.2809, 0.9348, 0.9305], ["O", 0.738, 0.0581, 0.8966], ["O", 0.7694, 0.654, 0.8743], ["O", 0.2457, 0.8742, 0.845], ["O", 0.3287, 0.7013, 0.8586], ["O", 0.6927, 0.6644, 0.6413], ["Si", 0.0962, 0.6146, 0.7909], ["O", 0.3048, 0.1568, 0.9086], ["Si", 0.4771, 0.5465, 0.7351], ["O", 0.1349, 0.8791, 0.7368], ["O", 0.3552, 0.1858, 0.6013], ["O", 0.8113, 0.4651, 0.9099], ["Si", 0.3158, 0.8373, 0.6145], ["O", 0.445, 0.585, 0.6593], ["Si", 0.3896, 0.8655, 0.8487], ["O", 0.855, 0.2118, 0.7812], ["Si", 0.5703, 0.006, 0.9011], ["Si", 0.9772, 0.1321, 0.7252], ["Si", 0.7585, 0.8319, 0.7218], ["O", 0.7153, 0.6417, 0.9375], ["O", 0.6138, 0.4898, 0.6789], ["O", 0.3056, 0.4038, 0.8279], ["O", 0.2018, 0.4106, 0.9685], ["O", 0.461, 0.7793, 0.6929], ["O", 0.5473, 0.593, 0.5961], ["Si", 0.7575, 0.7973, 0.9476], ["Si", 0.32, 0.1477, 0.6658], ["O", 0.0087, 0.776, 0.9185], ["O", 0.263, 0.699, 0.7914], ["O", 0.5118, 0.8632, 0.9198], ["O", 0.5477, 0.7405, 0.7904], ["O", 0.7452, 0.8756, 0.6905], ["O", 0.0962, 0.7965, 0.9676], ["Si", 0.1517, 0.1374, 0.9163], ["O", 0.6127, 0.2218, 0.7736], ["O", 0.9904, 0.03, 0.6017], ["O", 0.8403, 0.9887, 0.7363], ["O", 0.1398, 0.278, 0.7849], ["O", 0.6297, 0.812, 0.9626], ["O", 0.4006, 0.1732, 0.9589], ["O", 0.4808, 0.8984, 0.8225], ["O", 0.9316, 0.3201, 0.924], ["O", 0.9512, 0.1389, 0.6929], ["Si", 0.4819, 0.1592, 0.6154], ["O", 0.9934, 0.5285, 0.6017], ["O", 0.0529, 0.4589, 0.7822], ["O", 0.3828, 0.9805, 0.7818], ["O", 0.218, 0.0086, 0.6816], ["O", 0.0477, 0.6394, 0.8209], ["O", 0.5442, 0.4442, 0.7287], ["O", 0.392, 0.2578, 0.6904], ["Nb", 0.3418, 0.3708, 0.7957], ["O", 0.3858, 0.1478, 0.7438], ["Si", 0.0809, 0.7552, 0.8439], ["Si", 0.8066, 0.0314, 0.6779], ["Nb", 0.9265, 0.5998, 0.6279], ["O", 0.3897, 0.796, 0.7439], ["O", 0.6218, 0.272, 0.6013], ["O", 0.1181, 0.1185, 0.7258], ["Si", 0.4409, 0.1412, 0.7751], ["O", 0.7046, 0.0979, 0.6811], ["O", 0.3698, 0.5207, 0.7096], ["O", 0.9934, 0.4632, 0.9633], ["O", 0.0521, 0.6797, 0.6576], ["O", 0.8346, 0.0163, 0.646], ["O", 0.3516, 0.7288, 0.6005], ["O", 0.0167, 0.2744, 0.7407], ["O", 0.224, 0.5886, 0.6729], ["Nb", 0.1216, 0.4134, 0.9362], ["Si", 0.39, 0.1042, 0.9291], ["O", 0.4808, 0.0165, 0.7098], ["Si", 0.3157, 0.2933, 0.6206], ["O", 0.7174, 0.7389, 0.8277], ["O", 0.828, 0.6764, 0.6], ["O", 0.5243, 0.9824, 0.9657]]}, "structure_after_r2scan": {"lattice_angstrom": [[9.567, 5.524, 0.0], [-9.567, 5.524, 0.0], [0.0, 0.0, 49.648]], "sites_fractional": [["Ga", 0.9979, 0.5003, 0.566], ["Ga", 0.1639, 0.832, 0.5652], ["Ga", 0.9973, 0.0021, 0.5664], ["Ga", 0.1716, 0.3343, 0.5668], ["Ga", 0.3319, 0.6699, 0.566], ["Ga", 0.3311, 0.1686, 0.5631], ["Ga", 0.5015, 0.5085, 0.5628], ["Ga", 0.6702, 0.8366, 0.5628], ["Ga", 0.4985, 0.0008, 0.5653], ["Ga", 0.6585, 0.3263, 0.5663], ["Ga", 0.8346, 0.666, 0.562], ["Ga", 0.83, 0.1633, 0.5656], ["N", 0.1634, 0.6654, 0.5519], ["N", 0.3329, 0.0012, 0.5522], ["N", 0.1641, 0.1658, 0.5523], ["N", 0.3313, 0.5043, 0.5523], ["N", 0.5021, 0.8366, 0.5529], ["N", 0.4985, 0.3375, 0.5522], ["N", 0.6718, 0.6725, 0.5498], ["N", 0.8345, 0.0013, 0.5509], ["N", 0.6644, 0.1649, 0.5523], ["N", 0.8267, 0.4932, 0.5526], ["N", 0.0011, 0.8369, 0.5526], ["N", 0.0013, 0.3327, 0.5546], ["Ga", 0.1662, 0.6663, 0.513], ["Ga", 0.3333, 0.9998, 0.5128], ["Ga", 0.1656, 0.1665, 0.513], ["Ga", 0.3322, 0.5007, 0.513], ["Ga", 0.5001, 0.8339, 0.5129], ["Ga", 0.5006, 0.3342, 0.5127], ["Ga", 0.6675, 0.6678, 0.5115], ["Ga", 0.834, 0.0004, 0.5124], ["Ga", 0.6665, 0.1663, 0.513], ["Ga", 0.8323, 0.4981, 0.513], ["Ga", 0.001, 0.8351, 0.5129], ["Ga", 0.0006, 0.3333, 0.5139], ["N", 0.0, 0.5, 0.4999], ["N", 0.1667, 0.8333, 0.4999], ["N", 0.0, 0.0, 0.4999], ["N", 0.1667, 0.3333, 0.4999], ["N", 0.3333, 0.6667, 0.4999], ["N", 0.3333, 0.1667, 0.4999], ["N", 0.5, 0.5, 0.4999], ["N", 0.6667, 0.8333, 0.4999], ["N", 0.5, 0.0, 0.4999], ["N", 0.6667, 0.3333, 0.4999], ["N", 0.8333, 0.6667, 0.4999], ["N", 0.8333, 0.1667, 0.4999], ["Ga", 0.0, 0.5, 0.4605], ["Ga", 0.1667, 0.8333, 0.4605], ["Ga", 0.0, 0.0, 0.4605], ["Ga", 0.1667, 0.3333, 0.4605], ["Ga", 0.3333, 0.6667, 0.4605], ["Ga", 0.3333, 0.1667, 0.4605], ["Ga", 0.5, 0.5, 0.4605], ["Ga", 0.6667, 0.8333, 0.4605], ["Ga", 0.5, 0.0, 0.4605], ["Ga", 0.6667, 0.3333, 0.4605], ["Ga", 0.8333, 0.6667, 0.4605], ["Ga", 0.8333, 0.1667, 0.4605], ["N", 0.1667, 0.6667, 0.4476], ["N", 0.3333, 1.0, 0.4476], ["N", 0.1667, 0.1667, 0.4476], ["N", 0.3333, 0.5, 0.4476], ["N", 0.5, 0.8333, 0.4476], ["N", 0.5, 0.3333, 0.4476], ["N", 0.6667, 0.6667, 0.4476], ["N", 0.8333, 1.0, 0.4476], ["N", 0.6667, 0.1667, 0.4476], ["N", 0.8333, 0.5, 0.4476], ["N", 0.0, 0.8333, 0.4476], ["N", 1.0, 0.3333, 0.4476], ["Ga", 0.1667, 0.6667, 0.4082], ["Ga", 0.3333, 1.0, 0.4082], ["Ga", 0.1667, 0.1667, 0.4082], ["Ga", 0.3333, 0.5, 0.4082], ["Ga", 0.5, 0.8333, 0.4082], ["Ga", 0.5, 0.3333, 0.4082], ["Ga", 0.6667, 0.6667, 0.4082], ["Ga", 0.8333, 1.0, 0.4082], ["Ga", 0.6667, 0.1667, 0.4082], ["Ga", 0.8333, 0.5, 0.4082], ["Ga", 0.0, 0.8333, 0.4082], ["Ga", 1.0, 0.3333, 0.4082], ["N", 0.0, 0.5, 0.3953], ["N", 0.1667, 0.8333, 0.3953], ["N", 0.0, 0.0, 0.3953], ["N", 0.1667, 0.3333, 0.3953], ["N", 0.3333, 0.6667, 0.3953], ["N", 0.3333, 0.1667, 0.3953], ["N", 0.5, 0.5, 0.3953], ["N", 0.6667, 0.8333, 0.3953], ["N", 0.5, 0.0, 0.3953], ["N", 0.6667, 0.3333, 0.3953], ["N", 0.8333, 0.6667, 0.3953], ["N", 0.8333, 0.1667, 0.3953], ["Ga", 0.0, 0.5, 0.3559], ["Ga", 0.1667, 0.8333, 0.3559], ["Ga", 0.0, 0.0, 0.3559], ["Ga", 0.1667, 0.3333, 0.3559], ["Ga", 0.3333, 0.6667, 0.3559], ["Ga", 0.3333, 0.1667, 0.3559], ["Ga", 0.5, 0.5, 0.3559], ["Ga", 0.6667, 0.8333, 0.3559], ["Ga", 0.5, 0.0, 0.3559], ["Ga", 0.6667, 0.3333, 0.3559], ["Ga", 0.8333, 0.6667, 0.3559], ["Ga", 0.8333, 0.1667, 0.3559], ["N", 0.1667, 0.6667, 0.343], ["N", 0.3333, 1.0, 0.343], ["N", 0.1667, 0.1667, 0.343], ["N", 0.3333, 0.5, 0.343], ["N", 0.5, 0.8333, 0.343], ["N", 0.5, 0.3333, 0.343], ["N", 0.6667, 0.6667, 0.343], ["N", 0.8333, 1.0, 0.343], ["N", 0.6667, 0.1667, 0.343], ["N", 0.8333, 0.5, 0.343], ["N", 0.0, 0.8333, 0.343], ["N", 1.0, 0.3333, 0.343], ["H", 0.3333, 1.0, 0.3224], ["H", 0.1667, 0.1667, 0.3224], ["H", 0.3333, 0.5, 0.3224], ["H", 0.5, 0.8333, 0.3224], ["H", 0.6667, 0.6667, 0.3224], ["H", 0.6667, 0.1667, 0.3224], ["H", 0.8333, 0.5, 0.3224], ["H", 0.0, 0.8333, 0.3224], ["H", 1.0, 0.3333, 0.3224], ["Ga", 0.0003, 0.4967, 0.9987], ["Ga", 0.1636, 0.8273, 0.0012], ["Ga", 0.988, 0.9844, 0.9993], ["Ga", 0.1636, 0.3346, 0.0002], ["Ga", 0.3305, 0.6621, 0.9992], ["Ga", 0.337, 0.1592, 0.9939], ["Ga", 0.4987, 0.4956, 0.0062], ["Ga", 0.661, 0.8282, 0.0014], ["Ga", 0.5024, 0.9973, 0.0009], ["Ga", 0.6701, 0.3304, 0.9979], ["Ga", 0.8423, 0.6809, 0.9999], ["Ga", 0.8297, 0.1651, 0.0015], ["N", 0.1648, 0.6604, 0.0128], ["N", 0.3324, 0.997, 0.0116], ["N", 0.1649, 0.1607, 0.008], ["N", 0.3349, 0.4988, 0.0141], ["N", 0.4972, 0.8274, 0.0145], ["N", 0.499, 0.327, 0.0107], ["N", 0.6659, 0.6629, 0.0133], ["N", 0.8296, 0.9962, 0.0126], ["N", 0.664, 0.1662, 0.0142], ["N", 0.8343, 0.5059, 0.0109], ["N", 0.0036, 0.836, 0.0157], ["N", 0.9982, 0.3316, 0.0143], ["Ga", 0.1661, 0.6652, 0.0519], ["Ga", 0.3332, 0.9998, 0.0513], ["Ga", 0.1668, 0.1653, 0.0504], ["Ga", 0.3324, 0.5008, 0.0531], ["Ga", 0.4993, 0.8327, 0.0527], ["Ga", 0.5, 0.3298, 0.0518], ["Ga", 0.6681, 0.6675, 0.053], ["Ga", 0.8334, 0.0002, 0.0522], ["Ga", 0.6664, 0.1666, 0.0525], ["Ga", 0.834, 0.5011, 0.0511], ["Ga", 0.0006, 0.8339, 0.0535], ["Ga", 0.9996, 0.3337, 0.0526], ["N", 0.0, 0.5, 0.0652], ["N", 0.1667, 0.8333, 0.0652], ["N", 0.0, 0.0, 0.0652], ["N", 0.1667, 0.3333, 0.0652], ["N", 0.3333, 0.6667, 0.0652], ["N", 0.3333, 0.1667, 0.0652], ["N", 0.5, 0.5, 0.0652], ["N", 0.6667, 0.8333, 0.0652], ["N", 0.5, 0.0, 0.0652], ["N", 0.6667, 0.3333, 0.0652], ["N", 0.8333, 0.6667, 0.0652], ["N", 0.8333, 0.1667, 0.0652], ["Ga", 0.0, 0.5, 0.1046], ["Ga", 0.1667, 0.8333, 0.1046], ["Ga", 0.0, 0.0, 0.1046], ["Ga", 0.1667, 0.3333, 0.1046], ["Ga", 0.3333, 0.6667, 0.1046], ["Ga", 0.3333, 0.1667, 0.1046], ["Ga", 0.5, 0.5, 0.1046], ["Ga", 0.6667, 0.8333, 0.1046], ["Ga", 0.5, 0.0, 0.1046], ["Ga", 0.6667, 0.3333, 0.1046], ["Ga", 0.8333, 0.6667, 0.1046], ["Ga", 0.8333, 0.1667, 0.1046], ["N", 0.1667, 0.6667, 0.1175], ["N", 0.3333, 1.0, 0.1175], ["N", 0.1667, 0.1667, 0.1175], ["N", 0.3333, 0.5, 0.1175], ["N", 0.5, 0.8333, 0.1175], ["N", 0.5, 0.3333, 0.1175], ["N", 0.6667, 0.6667, 0.1175], ["N", 0.8333, 1.0, 0.1175], ["N", 0.6667, 0.1667, 0.1175], ["N", 0.8333, 0.5, 0.1175], ["N", 0.0, 0.8333, 0.1175], ["N", 1.0, 0.3333, 0.1175], ["Ga", 0.1667, 0.6667, 0.1569], ["Ga", 0.3333, 1.0, 0.1569], ["Ga", 0.1667, 0.1667, 0.1569], ["Ga", 0.3333, 0.5, 0.1569], ["Ga", 0.5, 0.8333, 0.1569], ["Ga", 0.5, 0.3333, 0.1569], ["Ga", 0.6667, 0.6667, 0.1569], ["Ga", 0.8333, 1.0, 0.1569], ["Ga", 0.6667, 0.1667, 0.1569], ["Ga", 0.8333, 0.5, 0.1569], ["Ga", 0.0, 0.8333, 0.1569], ["Ga", 1.0, 0.3333, 0.1569], ["N", 0.0, 0.5, 0.1698], ["N", 0.1667, 0.8333, 0.1698], ["N", 0.0, 0.0, 0.1698], ["N", 0.1667, 0.3333, 0.1698], ["N", 0.3333, 0.6667, 0.1698], ["N", 0.3333, 0.1667, 0.1698], ["N", 0.5, 0.5, 0.1698], ["N", 0.6667, 0.8333, 0.1698], ["N", 0.5, 0.0, 0.1698], ["N", 0.6667, 0.3333, 0.1698], ["N", 0.8333, 0.6667, 0.1698], ["N", 0.8333, 0.1667, 0.1698], ["Ga", 0.0, 0.5, 0.2092], ["Ga", 0.1667, 0.8333, 0.2092], ["Ga", 0.0, 0.0, 0.2092], ["Ga", 0.1667, 0.3333, 0.2092], ["Ga", 0.3333, 0.6667, 0.2092], ["Ga", 0.3333, 0.1667, 0.2092], ["Ga", 0.5, 0.5, 0.2092], ["Ga", 0.6667, 0.8333, 0.2092], ["Ga", 0.5, 0.0, 0.2092], ["Ga", 0.6667, 0.3333, 0.2092], ["Ga", 0.8333, 0.6667, 0.2092], ["Ga", 0.8333, 0.1667, 0.2092], ["N", 0.1667, 0.6667, 0.2221], ["N", 0.3333, 1.0, 0.2221], ["N", 0.1667, 0.1667, 0.2221], ["N", 0.3333, 0.5, 0.2221], ["N", 0.5, 0.8333, 0.2221], ["N", 0.5, 0.3333, 0.2221], ["N", 0.6667, 0.6667, 0.2221], ["N", 0.8333, 1.0, 0.2221], ["N", 0.6667, 0.1667, 0.2221], ["N", 0.8333, 0.5, 0.2221], ["N", 0.0, 0.8333, 0.2221], ["N", 1.0, 0.3333, 0.2221], ["H", 0.3333, 1.0, 0.2427], ["H", 0.1667, 0.1667, 0.2427], ["H", 0.3333, 0.5, 0.2427], ["H", 0.5, 0.8333, 0.2427], ["H", 0.6667, 0.6667, 0.2427], ["H", 0.6667, 0.1667, 0.2427], ["H", 0.8333, 0.5, 0.2427], ["H", 0.0, 0.8333, 0.2427], ["H", 1.0, 0.3333, 0.2427], ["O", 0.7899, 0.8722, 0.8718], ["O", 0.3487, 0.7036, 0.9634], ["O", 0.2129, 0.7696, 0.6997], ["O", 0.514, 0.1011, 0.9151], ["O", 0.4243, 0.1306, 0.6473], ["O", 0.2128, 0.177, 0.6459], ["O", 0.5248, 0.4922, 0.7987], ["Si", 0.8342, 0.0067, 0.6152], ["Si", 0.777, 0.7438, 0.8536], ["O", 0.0533, 0.3688, 0.863], ["Si", 0.1051, 0.8655, 0.9403], ["O", 0.7983, 0.9087, 0.9255], ["Nb", 0.825, 0.6041, 0.9052], ["O", 0.5946, 0.9724, 0.7738], ["O", 0.3563, 0.4759, 0.7603], ["O", 0.7905, 0.1089, 0.6006], ["Nb", 0.4152, 0.8265, 0.7852], ["O", 0.0107, 0.953, 0.7784], ["O", 0.3511, 0.2048, 0.795], ["Si", 0.6776, 0.135, 0.7672], ["Si", 0.6085, 0.659, 0.7998], ["Nb", 0.9273, 0.7879, 0.7653], ["Si", 0.3622, 0.6062, 0.6846], ["Si", 0.5278, 0.351, 0.7023], ["O", 0.712, 0.8401, 0.6026], ["O", 0.5817, 0.6923, 0.7326], ["O", 0.8416, 0.1836, 0.9656], ["O", 0.4498, 0.391, 0.6342], ["O", 0.8518, 0.8187, 0.973], ["O", 0.8461, 0.7625, 0.7281], ["O", 0.7467, 0.7171, 0.7809], ["O", 0.1681, 0.8269, 0.6021], ["O", 0.2949, 0.8185, 0.6472], ["O", 0.4402, 0.9926, 0.605], ["Si", 0.8324, 0.3124, 0.9509], ["Si", 0.8266, 0.9815, 0.8958], ["Nb", 0.1195, 0.5384, 0.8717], ["Si", 0.9906, 0.2964, 0.7735], ["Si", 0.6067, 0.1194, 0.7076], ["O", 0.999, 0.0732, 0.8963], ["O", 0.6079, 0.2637, 0.7009], ["O", 0.0851, 0.0062, 0.9425], ["O", 0.6979, 0.1492, 0.7342], ["O", 0.4503, 0.9317, 0.8746], ["O", 0.932, 0.7758, 0.8433], ["Si", 0.3638, 0.8251, 0.7155], ["Si", 0.6834, 0.681, 0.6104], ["O", 0.1782, 0.544, 0.9097], ["Si", 0.186, 0.7058, 0.6698], ["O", 0.1559, 0.2713, 0.9267], ["O", 0.988, 0.6193, 0.8762], ["O", 0.9892, 0.6739, 0.7829], ["O", 0.6988, 0.3179, 0.9622], ["Si", 0.4894, 0.8324, 0.9519], ["Si", 0.5411, 0.5207, 0.655], ["Nb", 0.2044, 0.0228, 0.7226], ["O", 0.223, 0.3359, 0.6021], ["O", 0.77, 0.4305, 0.6416], ["O", 0.265, 0.9211, 0.9311], ["O", 0.7177, 0.0432, 0.8945], ["O", 0.7279, 0.6113, 0.8746], ["O", 0.1999, 0.8344, 0.8506], ["O", 0.2971, 0.6667, 0.858], ["O", 0.6874, 0.645, 0.6414], ["Si", 0.065, 0.5946, 0.7951], ["O", 0.2833, 0.1408, 0.9089], ["Si", 0.4545, 0.5284, 0.7348], ["O", 0.1144, 0.862, 0.7389], ["O", 0.3417, 0.1771, 0.6019], ["O", 0.7851, 0.4398, 0.9157], ["Si", 0.3035, 0.8282, 0.6152], ["O", 0.4502, 0.5939, 0.6597], ["Si", 0.3503, 0.8326, 0.8504], ["O", 0.8267, 0.1992, 0.7822], ["Si", 0.55, 0.9877, 0.9003], ["Si", 0.9486, 0.1147, 0.7258], ["Si", 0.7361, 0.8143, 0.7229], ["O", 0.7131, 0.6398, 0.9337], ["O", 0.5979, 0.4738, 0.6797], ["O", 0.2948, 0.4064, 0.8274], ["O", 0.1921, 0.4249, 0.9684], ["O", 0.4385, 0.7663, 0.6949], ["O", 0.5379, 0.5785, 0.5968], ["Si", 0.748, 0.7861, 0.9466], ["Si", 0.2994, 0.1314, 0.6665], ["O", 0.9912, 0.7638, 0.9191], ["O", 0.2303, 0.6771, 0.7942], ["O", 0.5035, 0.8512, 0.9201], ["O", 0.5083, 0.721, 0.7921], ["O", 0.7254, 0.8551, 0.691], ["O", 0.0829, 0.7847, 0.9683], ["Si", 0.1301, 0.1203, 0.917], ["O", 0.5817, 0.2045, 0.7752], ["O", 0.976, 0.0196, 0.6028], ["O", 0.8103, 0.9722, 0.7368], ["O", 0.1134, 0.2802, 0.7867], ["O", 0.6143, 0.7891, 0.9629], ["O", 0.3872, 0.1604, 0.9585], ["O", 0.4388, 0.8811, 0.8238], ["O", 0.9125, 0.3065, 0.923], ["O", 0.9201, 0.1246, 0.6936], ["Si", 0.4674, 0.1494, 0.6162], ["O", 0.9755, 0.5162, 0.602], ["O", 0.0111, 0.45, 0.7796], ["O", 0.3502, 0.9649, 0.7825], ["O", 0.1995, 0.9915, 0.6823], ["O", 0.0288, 0.5896, 0.8288], ["O", 0.5231, 0.4268, 0.7292], ["O", 0.3698, 0.2448, 0.6906], ["Nb", 0.3186, 0.3623, 0.7954], ["O", 0.3559, 0.136, 0.7449], ["Si", 0.0359, 0.7158, 0.8477], ["Si", 0.7778, 0.0104, 0.679], ["Nb", 0.903, 0.5793, 0.6288], ["O", 0.3584, 0.7785, 0.7455], ["O", 0.6059, 0.2616, 0.6013], ["O", 0.0866, 0.0964, 0.7254], ["Si", 0.4098, 0.127, 0.7762], ["O", 0.6676, 0.067, 0.6828], ["O", 0.3538, 0.5034, 0.7081], ["O", 0.9768, 0.4592, 0.9618], ["O", 0.0316, 0.6567, 0.6576], ["O", 0.8106, 0.001, 0.6468], ["O", 0.3409, 0.7207, 0.6011], ["O", 0.9867, 0.2566, 0.7413], ["O", 0.2135, 0.574, 0.6711], ["Nb", 0.1018, 0.403, 0.935], ["Si", 0.3727, 0.0901, 0.9286], ["O", 0.4428, 0.9957, 0.7113], ["Si", 0.2984, 0.2809, 0.6216], ["O", 0.6694, 0.7135, 0.8304], ["O", 0.8182, 0.666, 0.5999], ["O", 0.5317, 0.9787, 0.9659]]}, "definitions": "The barrier for holes is the channel's valence edge less the insulator's, and that for electrons is the insulator's conduction edge less the channel's. By our own rule, the glass's valence edge passes over one filled level for every 20 anions, which in oxides usually puts it 0.2 to 0.7 eV under the highest, and with nitrogen can put it further. Its conduction edge passes over up to as many empty levels that are spread over fewer than ten atoms.", "run_times": ["r²SCAN and HSE06 on the channel's crystal (4 atoms): 11 s on 16 vCPUs (Intel Xeon).", "melt, quench and vibrations of the glass with PET-MAD, 6 runs (124 atoms): 2,899 to 3,081 s each on 4 vCPUs (AMD EPYC).", "r²SCAN relaxation of the glass in the DFT code, 6 runs (124 atoms): 140 to 520 s each on 16 vCPUs (AMD EPYC, Intel Xeon).", "levels of the glass in the DFT code, once with HSE06 and twice with dielectric-dependent PBE0, 6 runs (124 atoms): 265 to 949 s each on 16 vCPUs (AMD EPYC, Intel Xeon).", "melt and quench of the insulator on the channel with PET-MAD, 10 runs (301 atoms): 733 to 3,755 s each on 16 vCPUs (AMD EPYC, Intel Xeon).", "r²SCAN relaxation of the stack in the DFT code, 10 runs (391 atoms): 423 to 1,255 s each on 16 vCPUs (AMD EPYC, Intel Xeon)."]}